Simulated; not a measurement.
{"material": "amorphous SiO₂/largely crystalline HfO₂ with an oxide layer of 75% U and 25% Te", "family": "dipole layers between amorphous silica and largely crystalline hafnia", "design": {"dopant": "Te", "codopant": "U", "share": 75}, "added_cations_1e14_per_cm2": {"Te": 1.81, "U": 5.44}, "method": "Learned potentials made this structure. NEP89 quenched the two films, and PET-MAD relaxed them, and then, with every mass set to 25 u, melted the middle of the stack at 5000 K, held it at 3200 K for 4.5 ps, cooled it to 1400 K in 9 ps and then to 100 K, and relaxed it. r²SCAN at 500 eV (PAW, Γ point, dipole correction) then relaxed it for up to 12 steps, towards 0.12 eV/Å. Atoms tagged 0 stayed where the potentials put them, and those tagged 2 moved as one body. The undoped stacks' and crystalline oxides' values were calculated beforehand in the DFT code, with the same PAW files. A threshold shift is the vacuum step of a blank, which is the same stack with a layer of HfO₂, less this stack's.", "check_against_measurements": "This method missed its check: for six elements, differences between mean shifts were 0.32 V off, where 0.25 was allowed and predicting no change gives 0.44. That supports a large change's direction, and not its size. The other quantities are unchecked. No measured shift was compared for Te. No measured shift was compared for U.", "limits": "There is no silicon channel, gate metal or fixed charge, and the layer was put at the interface by hand. The potentials have no explicit long-range electrostatics. PET-MAD's energies favour large dipoles more than r²SCAN's do, so it probably exaggerates differences between layers. The slab's free faces can set its gap. The melt's height is fixed by an assumed volume for each oxide, which the added thickness mostly repeats.", "note": "This is one small glass. Its step scatters from glass to glass by 0.6 to 1.2 V, depending on the layer, so only the mean of many is a prediction. A state's shares are as the DFT code divides it among the atoms, and another division would give other shares.", "zero_of_the_shifts": "The blank only adds HfO₂ to HfO₂, which should shift nothing, yet its vacuum step lies 0.26 ± 0.05 V from that of the stack with no layer, for an unknown cause. So the zero of these shifts is unsure by about that much, and those from the blank were mostly more negative than the measured ones.", "threshold_shift_of_all_cells_V": {"mean": -0.305, "standard_error": 0.071, "cells": 121, "mean_from_the_stack_with_no_layer": -0.029}, "r2SCAN": {"vacuum_step_hafnia_less_silica_eV": -2.493, "slab_gap_eV": 1.171, "highest_filled_state_shares": {"Si": 0.01, "O": 0.87, "Hf": 0.0, "Te": 0.01, "U": 0.11}, "lowest_empty_state_shares": {"Si": 0.0, "O": 0.12, "Hf": 0.01, "Te": 0.0, "U": 0.88}, "threshold_shift_V": 0.892, "largest_force_left_eV_per_angstrom": 2.326, "dopants": {"Te": {"effective_coordination_number": 3.25, "oxygen_bond_angstrom": 1.929, "share_of_its_oxygens_on_Si": 0.43, "share_of_its_oxygens_on_Hf": 0.71}, "U": {"effective_coordination_number": 4.45, "oxygen_bond_angstrom": 2.031, "share_of_its_oxygens_on_Si": 0.25, "share_of_its_oxygens_on_Hf": 0.46}}, "Si_O_Si_bridges": 42, "oxygens_on_one_Si": 12, "O_O_bonds": 0}, "structure_from_the_learned_potentials": {"cell_angstrom": [10.5, 10.5, 30.0], "elements": "Si Si Si Si O Si O O O O O O O O Si O Si O O O O Si Si O Si O Si Si O Si O Si O O Si O O Si Si O Si O O O Si O Si O O O O O O O O Si O O O Si O O O O O O Si O O O Si O O O O Hf Hf Hf O O Hf O Hf O Hf O O Hf O O Hf Hf O O Hf Hf O O Hf Hf O O O O Hf O O Hf O Hf O O Hf O O O O O O O Hf O O O O Hf Hf O O O O O Hf Hf O O O O O O O O Hf Hf O Te O O O O O O O O O O O O O O U U O O O O U U U Te O O U O", "tags": "101101010100101010011001100100000010100100011100110111110010110101011110122222222111122111122121111111221112212121212212111211212211122212122222111111111111111111111111111111", "positions_angstrom": [[5.464, 1.147, 10.881], [0.029, 0.477, 6.034], [4.92, 2.493, 13.548], [1.275, 1.188, 9.677], [0.359, 4.674, 5.395], [9.519, 2.6, 10.693], [9.82, 3.483, 7.417], [9.171, 1.163, 11.34], [0.684, 6.24, 7.604], [6.815, 0.364, 11.306], [0.181, 1.954, 5.382], [3.672, 9.9, 7.686], [9.999, 7.455, 9.883], [10.15, 7.222, 5.406], [4.671, 3.802, 9.33], [7.643, 7.976, 5.484], [10.298, 6.149, 8.971], [6.54, 6.491, 7.282], [8.519, 3.264, 5.114], [4.806, 0.104, 9.848], [0.871, 8.013, 11.893], [5.299, 6.483, 8.294], [2.772, 0.63, 7.085], [6.129, 4.021, 16.369], [8.301, 10.364, 10.99], [7.267, 3.893, 7.336], [9.726, 9.904, 8.555], [2.095, 5.05, 10.539], [4.418, 3.445, 7.785], [9.18, 8.419, 5.91], [9.658, 9.838, 5.234], [4.358, 3.107, 6.215], [4.987, 6.878, 5.203], [2.139, 1.494, 8.313], [6.866, 5.376, 15.995], [1.559, 10.446, 6.242], [3.992, 2.977, 17.684], [0.732, 6.16, 5.974], [6.57, 6.749, 5.693], [5.07, 7.982, 8.968], [3.713, 6.039, 5.866], [9.44, 8.628, 7.529], [3.912, 6.239, 7.47], [1.926, 4.644, 12.089], [4.115, 9.312, 9.171], [2.286, 3.237, 19.899], [8.556, 4.02, 8.291], [9.779, 0.637, 7.478], [5.471, 2.611, 10.101], [9.007, 6.532, 12.287], [2.232, 6.563, 5.473], [0.152, 2.332, 9.589], [5.461, 5.255, 9.364], [8.898, 9.073, 11.747], [8.364, 3.302, 9.753], [9.79, 7.715, 11.518], [7.074, 5.351, 5.043], [8.817, 5.601, 8.614], [5.129, 1.752, 14.976], [9.993, 3.36, 5.806], [0.632, 5.051, 9.84], [1.924, 1.462, 11.147], [3.708, 4.437, 5.518], [0.555, 10.189, 9.465], [3.584, 1.677, 6.126], [9.137, 2.414, 15.305], [7.146, 3.866, 5.712], [3.183, 4.021, 9.933], [2.897, 9.0, 10.211], [8.375, 10.031, 9.405], [2.399, 7.898, 11.315], [5.812, 2.971, 5.481], [9.97, 3.362, 20.175], [0.792, 6.644, 24.904], [7.796, 6.643, 24.897], [4.296, 0.025, 23.426], [6.045, 2.689, 24.527], [7.795, 0.027, 23.428], [6.045, 4.16, 23.134], [9.547, 6.688, 22.941], [9.544, 2.689, 24.534], [7.906, 8.002, 21.034], [2.548, 6.929, 17.269], [5.872, 6.634, 15.717], [4.321, 9.489, 19.271], [6.046, 6.687, 22.941], [9.546, 4.16, 23.143], [4.23, 4.153, 19.658], [3.388, 3.05, 13.628], [2.701, 5.659, 18.99], [7.846, 9.506, 19.671], [7.796, 5.274, 23.424], [7.791, 3.837, 24.954], [10.064, 3.361, 12.009], [0.795, 5.276, 23.43], [4.395, 7.047, 14.07], [7.71, 2.738, 21.03], [0.967, 8.182, 16.839], [0.828, 4.371, 19.096], [2.663, 1.498, 20.858], [7.883, 5.726, 17.258], [7.763, 5.44, 21.148], [2.542, 1.44, 22.944], [2.544, 9.413, 23.143], [9.477, 1.599, 20.89], [0.812, 0.754, 21.298], [7.046, 1.101, 16.76], [0.793, 0.027, 23.43], [6.047, 1.437, 22.944], [5.991, 6.939, 20.736], [2.541, 6.691, 22.946], [2.653, 0.282, 19.252], [4.295, 5.275, 23.425], [2.339, 8.297, 18.997], [4.297, 6.642, 24.9], [2.64, 6.551, 10.428], [9.544, 9.411, 23.138], [4.296, 3.834, 24.952], [0.878, 5.58, 21.156], [6.046, 9.409, 23.137], [6.023, 1.608, 20.842], [7.795, 0.22, 21.329], [6.241, 8.316, 19.198], [0.794, 1.394, 24.905], [4.334, 7.869, 17.596], [9.75, 7.053, 20.818], [2.545, 2.689, 24.53], [0.821, 8.153, 21.084], [7.794, 9.085, 24.954], [0.792, 9.087, 24.955], [5.886, 5.491, 19.344], [4.351, 2.763, 21.137], [2.459, 6.993, 20.768], [2.544, 7.939, 24.531], [4.296, 9.084, 24.954], [0.795, 3.837, 24.957], [9.459, 0.347, 19.358], [7.795, 1.394, 24.903], [4.257, 8.04, 20.783], [4.294, 1.392, 24.899], [2.545, 4.161, 23.141], [9.544, 1.44, 22.947], [6.045, 7.937, 24.527], [9.544, 7.938, 24.527], [9.949, 10.402, 16.964], [7.407, 5.154, 12.832], [6.03, 3.652, 13.29], [9.526, 8.317, 18.917], [8.244, 3.176, 18.107], [7.914, 5.307, 14.702], [9.63, 5.75, 19.197], [3.362, 7.806, 12.604], [0.478, 3.059, 17.656], [0.97, 3.58, 14.684], [4.312, 0.209, 21.233], [4.798, 1.421, 12.319], [5.976, 6.363, 12.955], [4.672, 10.269, 17.304], [6.127, 0.264, 19.361], [0.729, 5.682, 17.268], [5.529, 2.033, 17.024], [7.84, 4.282, 19.456], [1.71, 0.797, 16.895], [3.096, 6.46, 15.467], [5.937, 2.974, 19.25], [8.619, 8.073, 16.215], [0.768, 9.944, 18.22], [0.252, 1.923, 15.927], [1.469, 2.794, 12.895], [5.672, 8.733, 16.504], [0.904, 1.179, 13.995], [4.76, 8.84, 14.869], [9.679, 6.88, 17.016], [4.197, 5.528, 21.264]]}, "structure_after_r2SCAN": {"cell_angstrom": [10.5, 10.5, 30.0], "elements": "Si Si Si Si O Si O O O O O O O O Si O Si O O O O Si Si O Si O Si Si O Si O Si O O Si O O Si Si O Si O O O Si O Si O O O O O O O O Si O O O Si O O O O O O Si O O O Si O O O O Hf Hf Hf O O Hf O Hf O Hf O O Hf O O Hf Hf O O Hf Hf O O Hf Hf O O O O Hf O O Hf O Hf O O Hf O O O O O O O Hf O O O O Hf Hf O O O O O Hf Hf O O O O O O O O Hf Hf O Te O O O O O O O O O O O O O O U U O O O O U U U Te O O U O", "tags": "101101010100101010011001100100000010100100011100110111110010110101011110122222222111122111122121111111221112212121212212111211212211122212122222111111111111111111111111111111", "positions_angstrom": [[5.547, 1.209, 10.831], [0.029, 0.477, 6.034], [4.906, 2.862, 13.429], [1.274, 1.157, 9.672], [0.359, 4.674, 5.395], [9.493, 2.554, 10.657], [9.82, 3.483, 7.417], [9.112, 1.161, 11.379], [0.684, 6.24, 7.604], [6.794, 0.279, 11.347], [0.181, 1.954, 5.382], [3.672, 9.9, 7.686], [10.103, 7.408, 9.898], [10.15, 7.222, 5.406], [4.737, 3.795, 9.308], [7.643, 7.976, 5.484], [10.322, 6.103, 8.961], [6.54, 6.491, 7.282], [8.519, 3.264, 5.114], [4.816, 0.164, 9.845], [1.078, 8.019, 11.898], [5.299, 6.483, 8.294], [2.772, 0.63, 7.085], [6.772, 3.738, 16.211], [8.308, 10.315, 11.032], [7.267, 3.893, 7.336], [9.726, 9.904, 8.555], [2.105, 4.987, 10.446], [4.418, 3.445, 7.785], [9.18, 8.419, 5.91], [9.658, 9.838, 5.234], [4.358, 3.107, 6.215], [4.987, 6.878, 5.203], [2.139, 1.494, 8.313], [7.37, 5.106, 15.681], [1.559, 10.446, 6.242], [4.492, 2.791, 17.447], [0.732, 6.16, 5.974], [6.57, 6.749, 5.693], [5.113, 8.003, 8.947], [3.713, 6.039, 5.866], [9.44, 8.628, 7.529], [3.912, 6.239, 7.47], [1.905, 4.651, 12.02], [4.174, 9.34, 9.16], [2.888, 3.031, 19.604], [8.556, 4.02, 8.291], [9.779, 0.637, 7.478], [5.64, 2.613, 9.955], [9.431, 6.47, 12.325], [2.232, 6.563, 5.473], [0.084, 2.228, 9.545], [5.47, 5.271, 9.374], [9.025, 9.037, 11.756], [8.349, 3.304, 9.749], [10.015, 7.759, 11.5], [7.074, 5.351, 5.043], [8.817, 5.601, 8.614], [5.434, 1.996, 14.695], [9.993, 3.36, 5.806], [0.641, 4.932, 9.759], [1.91, 1.492, 11.122], [3.708, 4.437, 5.518], [0.576, 10.139, 9.457], [3.584, 1.677, 6.126], [9.128, 1.63, 14.626], [7.146, 3.866, 5.712], [3.262, 3.952, 9.986], [3.022, 8.975, 10.259], [8.394, 10.008, 9.446], [2.571, 7.774, 11.256], [5.812, 2.971, 5.481], [10.579, 3.048, 19.67], [1.4, 6.389, 24.482], [8.404, 6.388, 24.474], [4.903, -0.23, 23.004], [6.652, 2.434, 24.104], [8.403, -0.228, 23.006], [6.653, 3.905, 22.712], [10.155, 6.433, 22.519], [10.152, 2.434, 24.111], [8.511, 7.796, 20.632], [3.11, 6.625, 16.895], [6.354, 6.326, 15.412], [4.859, 9.24, 18.809], [6.654, 6.432, 22.519], [10.154, 3.905, 22.72], [4.851, 3.906, 19.266], [3.342, 3.175, 13.71], [3.335, 5.405, 18.63], [8.436, 9.241, 19.205], [8.403, 5.019, 23.001], [8.399, 3.582, 24.532], [10.044, 3.385, 11.929], [1.403, 5.021, 23.007], [4.844, 6.494, 13.67], [8.338, 2.527, 20.606], [1.48, 7.795, 16.369], [1.457, 4.068, 18.682], [3.269, 1.232, 20.435], [8.427, 5.482, 16.914], [8.378, 5.239, 20.741], [3.15, 1.185, 22.522], [3.152, 9.158, 22.72], [10.089, 1.317, 20.473], [1.421, 0.49, 20.881], [7.443, 0.827, 16.345], [1.401, -0.228, 23.007], [6.655, 1.182, 22.521], [6.588, 6.71, 20.326], [3.149, 6.436, 22.523], [3.29, 0.092, 18.814], [4.903, 5.02, 23.003], [2.847, 8.073, 18.567], [4.904, 6.386, 24.477], [2.588, 6.498, 10.233], [10.152, 9.156, 22.715], [4.904, 3.579, 24.53], [1.454, 5.289, 20.698], [6.654, 9.154, 22.715], [6.646, 1.33, 20.426], [8.382, -0.01, 20.889], [6.844, 8.038, 18.781], [1.402, 1.139, 24.482], [4.89, 7.601, 17.234], [10.296, 6.741, 20.393], [3.153, 2.434, 24.107], [1.368, 7.845, 20.684], [8.401, 8.83, 24.532], [1.4, 8.832, 24.532], [6.509, 5.233, 18.947], [4.988, 2.498, 20.706], [3.024, 6.758, 20.355], [3.152, 7.684, 24.108], [4.903, 8.829, 24.531], [1.403, 3.582, 24.534], [10.067, 0.056, 18.965], [8.403, 1.139, 24.481], [4.824, 7.79, 20.332], [4.902, 1.137, 24.476], [3.153, 3.906, 22.718], [10.152, 1.185, 22.525], [6.653, 7.682, 24.104], [10.152, 7.683, 24.105], [10.342, 10.244, 16.525], [7.878, 5.29, 12.489], [5.627, 4.345, 13.215], [10.091, 8.012, 18.424], [9.061, 2.973, 17.62], [8.341, 5.008, 14.351], [10.157, 5.42, 18.767], [3.618, 7.363, 12.429], [1.34, 2.522, 17.267], [0.627, 3.538, 14.649], [4.932, -0.039, 20.83], [4.897, 1.804, 12.185], [6.678, 6.683, 12.621], [5.184, 9.982, 16.837], [6.692, 0.008, 18.916], [1.347, 5.342, 16.974], [5.953, 1.768, 16.688], [8.414, 4.045, 19.021], [2.266, -0.03, 16.371], [3.662, 5.931, 15.196], [6.623, 2.722, 18.833], [9.231, 7.677, 15.703], [1.281, 9.607, 17.705], [0.006, 1.821, 15.785], [1.459, 2.833, 12.866], [6.136, 8.418, 16.003], [1.26, 1.22, 13.953], [5.079, 8.359, 14.477], [10.267, 6.534, 16.583], [4.821, 5.288, 20.862]]}, "run_times": ["melt and quench of 2 cells with the learned potential PET-MAD, 64 runs (174 atoms): 2,227 to 6,177 s each on 4 vCPUs (AMD EPYC, Intel Xeon).", "r²SCAN relaxation, 127 runs (174 atoms): 573 to 6,241 s each on 16 vCPUs (AMD EPYC, Intel Xeon).", "HSE06 single point, 4 runs (174 atoms): 844 to 1,177 s each on 16 vCPUs (AMD EPYC)."]}